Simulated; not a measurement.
{"series": "The residual resistivity of Al (fcc) with N between the sites", "what_changes": "their number", "about": "These values are gathered from the members' own records, and the series may have further members that aren't given here. A pair of members is compared in the methods that have both. The methods disagree on it if two put it in opposite orders, each by more than any stated margin, and it's otherwise too close to tell if one is within that margin. Signs are counted likewise. A percentage is null where the mean size is within the margin. Agreement between methods doesn't show that they're right.", "quantities": [{"quantity": "the residual resistivity, in µΩ·cm", "methods_and_checks": ["The Kubo–Greenwood formula on plane-wave DFT in VASP, with our own extrapolation from an added scattering rate η to none, in three random supercells of about 200 sites, with their atoms at rest after relaxations by a learned potential and then PBEsol. That potential alone chose the place between the sites. The cells' scatter leaves a value unsure by several per cent or more, in all the methods alike, so close members' order is unsure. We didn't calculate whether a crystal would hold so much disorder. We compared about 680 of our results with about 3 defects for each 100 sites, in PBEsol, with the dilute limit by another method and program, which they needn't match exactly. In hosts with ample carriers, about 530 defects with no spin gave a median of 0.99 times that limit, with four fifths between 0.78 and 1.22 times, and all between 0.3 and 2.5. Another 70 weak scatterers, whose limit is under 5 µΩ·cm, gave 0.8 to 2.3 times, and 34 that were run with spin 0.2 to 1.9. In semimetals and other hosts with few carriers, 46 gave 0.1 to 3.3 times. That leaves out the cases that we call unresolved and ten whose guests lay in another place, and no larger amount was compared. The functionals share these errors, so their spread is no bound on them. This method narrowly passed its lab check on crystals. r²SCAN (or PBEsol, for three with moments) was off by a factor of 1.32 on average, where our limit for passing is 1.35, against the measured residual resistivities of 21 crystals with 2 to 26% of vacancies or solutes. It gave 0.6 to 1.3 times the measured value, but 3.5 times for one nitride whose perfect crystal is unstable. It put in the right order all ten pairs that differ only in amount, and whose measured values differ by over 20%. None had interstitials or exchanged atoms, and none was of NiAl, TiN, Ru, Mo, Rh or Ir."], "members": [{"member": "2.9 for each 100 of all its sites", "r²SCAN": 10.9, "PBEsol": 10.1, "LDA": 9.9}, {"member": "5.8 for each 100 of all its sites", "r²SCAN": 21.2, "PBEsol": 19.6, "LDA": 19.1}, {"member": "12.0 for each 100 of all its sites", "r²SCAN": 43.2, "PBEsol": 40.1, "LDA": 39.6}], "agreement": {"margin": 2.0, "all methods": {"on_each_member's_sign": {"agree": 3, "disagree": 0}, "on_each_pair's_order": {"agree": 3, "disagree": 0}}, "PBEsol against r²SCAN": {"on_each_member's_sign": {"agree": 3, "disagree": 0}, "on_each_pair's_order": {"agree": 3, "disagree": 0}, "mean_difference": -1.83, "mean_absolute_difference_as_percent_of_the_mean_size": 7.3, "mean_absolute_difference_in_changes_between_members_as_percent_of_their_mean_size": 7.1}, "LDA against r²SCAN": {"on_each_member's_sign": {"agree": 3, "disagree": 0}, "on_each_pair's_order": {"agree": 3, "disagree": 0}, "mean_difference": -2.23, "mean_absolute_difference_as_percent_of_the_mean_size": 8.9, "mean_absolute_difference_in_changes_between_members_as_percent_of_their_mean_size": 8.0}}}]}